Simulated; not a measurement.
{"formula": "Ti2Pd", "space_group": "I4/mmm", "property": "a calculation that gave no result", "of": {"calculation": "a search for hops in a learned potential", "settings": {"ion": "Ti", "by": "vacancy"}}, "method": {"name": "a search for hops in a learned potential, for the crystal as relaxed in r²SCAN", "program": "UPET 0.3.1, and the DFT code"}, "structure": {"cell": {"a": 3.102, "c": 9.933}, "sites": [["Ti", "4e", 0, 0, 0.3359], ["Pd", "2a", 0, 0, 0]], "relaxed_in": "r²SCAN", "starting_structure": "a measured one from the Crystallography Open Database"}, "ground_state": {"method": "r²SCAN", "program": "dft", "energy_above_hull_meV_per_atom": 0, "magnetic_order": "none"}, "notes_on_the_results": {"notes": ["No barrier is given for Ti by vacancies in all three directions, since the lowest path that was found between Ti's own sites needs a hop of 3.26 Å, while Pd's lie 2.73 Å from them, so that a cycle of jumps through those, which isn't tried, may be lower. So DFT had no sound path to calculate. The search ran in the learned potential PET-MAD, in a supercell of 54 atoms that repeats every 9.3 Å, with the crystal's lattice held. The vacancy and its saddles were then relaxed again in a cell of 216 atoms (16.5 Å), whose energies are given. Energies are counted from the vacancy's lowest form. The lowest hops are one of 2.78 Å, with its saddle at 0.62 eV; one of 3.26 Å along c, at 1.04 eV; one of 3.10 Å along a, at 1.45 eV. Of 5 candidate hops, 3 were followed to a saddle. The search dropped 1 of the 5 beforehand, for lying over about 5 eV halfway or for sliding to another resting place. As the potential relaxes them, without DFT, the hops that it followed to a saddle cross the crystal in all three directions at 1.04 eV, which fails a check and may be far off. That figure doesn't count as a value. Every barrier, place, length and energy here, but the perfect crystal's, comes from structures that the learned potential relaxed and DFT didn't. In the supercell the potential has 0.68 eV for the saddle that limits its own easiest path, and on the same structures, with no atom moved, a second potential, PET-OMat, has 0.62 eV."]}, "run_times": {"this_calculation": ["The learned potential PET-MAD, relaxations and nudged elastic bands for a vacancy's hops, then single points of the smaller cell in PET-OMat (53 atoms, at least 3 paths, minima and saddles relaxed again with 215 atoms): 2.0 min on 16 vCPUs (AMD EPYC)."]}}